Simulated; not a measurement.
{"formula": "Li4AlCr3O8", "space_group": "P2/m", "property": "electric field gradients and quadrupole couplings", "method": {"name": "r²SCAN+U (U = 1 eV on Cr)", "program": "dft", "known_error": "In our tests on 74 crystals, none a known magnet or with a U, 83 quadrupole couplings lay typically 10% from the measured ones, but small ones can be far off, and in four salts with nearly degenerate d orbitals Fe's Mössbauer splittings were mostly 1.6 to 3 times too large."}, "notes": ["The gradients are for atoms at rest. Vzz is the tensor's principal value of largest size. A coupling is the size of eQVzz/h, for the isotope's tabulated quadrupole moment Q (Stone, IAEA, INDC(NDS)-0833, 2021). A site's number counts its element's sites in the structure's order.", "The gradients are those of the magnetic state, whose order, uneven filling of the orbitals or slight distortion can give a site a gradient or an asymmetry that the structure's symmetry forbids. Where it makes a site's atoms differ, the largest is given. An NQR line leaves out the hyperfine field of that order, which would split it.", "The remaining notes are on the crystal's structure and ground state.", "In our tests on oxides, the gap in r²SCAN with a U missed measured ones by 0.5 eV on average, and was about as often too wide as too narrow.", "r²SCAN+U can choose the wrong magnetic order, or give one to a crystal that really has none."], "caution": "Some of these results are doubtful; see the notes after them.", "structure": {"cell": {"a": 4.974, "b": 5.764, "c": 5.053, "beta": 109.14}, "sites": [["Li", "1a", 0, 0, 0], ["Li", "1b", 0, 0.5, 0], ["Li", "2j", 0.5, 0.2469, 0], ["Al", "1g", 0.5, 0, 0.5], ["Cr", "1h", 0.5, 0.5, 0.5], ["Cr", "2k", 0, 0.2475, 0.5], ["O", "2m", 0.2536, 0, 0.7217], ["O", "2n", 0.2396, 0.5, 0.7287], ["O", "4o", 0.2651, 0.241, 0.2778]], "relaxed_in": "r²SCAN+U (U = 1 eV on Cr)", "starting_structure": "a calculated one from the Materials Project"}, "values": {"sites": {"Li1": {"Vzz_1e21_V_per_m2": 0.058, "asymmetry": 0.23, "isotope": "7Li", "quadrupole_coupling_size_MHz": 0.056, "highest_NQR_line_MHz": 0.028}, "Li2": {"Vzz_1e21_V_per_m2": -0.056, "asymmetry": 0.92, "isotope": "7Li", "quadrupole_coupling_size_MHz": 0.054, "highest_NQR_line_MHz": 0.031}, "Li3": {"Vzz_1e21_V_per_m2": 0.031, "asymmetry": 0.06, "isotope": "7Li", "quadrupole_coupling_size_MHz": 0.03, "highest_NQR_line_MHz": 0.015}, "Al": {"Vzz_1e21_V_per_m2": 0.37, "asymmetry": 0.51, "Vzz_axis": "at 69° to its shortest bond (to O)", "isotope": "27Al", "quadrupole_coupling_size_MHz": 1.29, "highest_NQR_line_MHz": 0.371}, "Cr1": {"Vzz_1e21_V_per_m2": -0.71, "asymmetry": 0.78, "isotope": "53Cr", "quadrupole_coupling_size_MHz": 2.59, "highest_NQR_line_MHz": 1.42}, "Cr2": {"Vzz_1e21_V_per_m2": 0.4, "asymmetry": 0.48, "isotope": "53Cr", "quadrupole_coupling_size_MHz": 1.45, "highest_NQR_line_MHz": 0.755}, "O1": {"Vzz_1e21_V_per_m2": -1.95, "asymmetry": 0.28, "isotope": "17O", "quadrupole_coupling_size_MHz": 1.21, "highest_NQR_line_MHz": 0.357}, "O2": {"Vzz_1e21_V_per_m2": -1.14, "asymmetry": 0.11, "isotope": "17O", "quadrupole_coupling_size_MHz": 0.705, "highest_NQR_line_MHz": 0.211}, "O3": {"Vzz_1e21_V_per_m2": -1.96, "asymmetry": 0.39, "isotope": "17O", "quadrupole_coupling_size_MHz": 1.21, "highest_NQR_line_MHz": 0.354}}}, "ground_state": {"method": "r²SCAN+U", "program": "dft", "energy_above_hull_meV_per_atom": 2, "magnetic_order": "antiferromagnetic"}, "notes_on_the_results": {"notes": ["By Löwdin's projections, Al's p orbital along the axis of Vzz holds 0.46 electrons, and the two across it 0.47 each on average. These counts move charge from anions to cations, so they compare only between sites with like neighbours, and to about 0.03 electron. In our tests an imbalance of under 0.2 electron followed the gradient poorly.", "Where the asymmetry is near 1, Vzz's sign and axis say little."]}, "run_times": {"this_property": ["r²SCAN+U single point with electric field gradients (32 atoms, 144 k-points, spin-polarised): 28 s on 16 vCPUs (Intel Xeon).", "r²SCAN+U single point (32 atoms, 144 k-points, spin-polarised): 47 s on 16 vCPUs (Intel Xeon).", "Together these used 20 vCPU-minutes."]}}